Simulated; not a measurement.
{"formula": "Mn5SnCl12", "space_group": "C2/m", "property": "refractive index and optical absorption", "method": {"name": "r²SCAN+U+rVV10 by independent particles, moved to HSE06's gap, without excitons, local fields, phonons or spin–orbit coupling", "program": "dft", "known_error": "We have no test on magnets, and in our tests on 54 other crystals with direct gaps over 1.2 eV, it missed the refractive index measured below the gap by 3% on average."}, "notes": ["In a magnet one shift for all transitions is crude, and those within an ion's own shell, which colour many such crystals, are missing. Local fields would lower the index and the absorption most for light polarised perpendicular to its layers. In our tests on four layered semiconductors, that index less the one within the layers was 0.2 to 0.6 too high, so a large birefringence may be half the real one, and a small one many times too small or of the wrong sign.", "The onsets share the error of HSE06's gap. We have no test on such salts of divalent manganese, and in our tests on ten ionic halides without moments, to which it gave 4 to 6 eV, HSE06 was 1.1 to 2.6 eV narrower than the measured band gap.", "Coordinates of k are in the reciprocal axes of the conventional cell.", "The remaining notes are on the crystal's structure and ground state.", "In our tests on five chlorides and bromides, the gap in r²SCAN with a U was up to 1.5 eV too narrow.", "r²SCAN+U+rVV10 can choose the wrong magnetic order, or give one to a crystal that really has none."], "caution": "The crystal's structure or ground state is in some doubt; see the notes after the results.", "values": {"refractive_index_at_long_wavelengths": 1.9, "electronic_permittivity": 3.59, "refractive_index_at_589_nm": 1.94, "refractive_index_at_589_nm_by_polarisation": {"perpendicular to the ab plane": 1.89, "along b": 1.96, "along a": 1.96}, "birefringence_at_long_wavelengths": 0.066, "birefringence_at_589_nm": 0.072, "abbe_number": 28, "onset_of_direct_absorption_at_1_per_μm_eV": 4.32, "onset_above_band_gap_eV": 0.28, "onset_of_direct_absorption_at_10_per_μm_eV": 4.87, "direct_absorption_at_589_nm_per_μm": 0, "efficiency_of_an_ideal_solar_cell_0.5_μm_thick_by_direct_absorption_percent": 0.0}, "structure": {"cell": {"a": 6.541, "b": 11.327, "c": 11.808, "beta": 100.64}, "sites": [["Mn", "2a", 0, 0, 0], ["Mn", "4g", 0, 0.3336, 0], ["Mn", "4h", 0, 0.1667, 0.5], ["Sn", "2d", 0, 0.5, 0.5], ["Cl", "4i", 0.1751, 0, 0.6261], ["Cl", "4i", 0.3735, 0, 0.1181], ["Cl", "8j", 0.1285, 0.1663, 0.8843], ["Cl", "8j", 0.2255, 0.3165, 0.6261]], "relaxed_in": "r²SCAN+U+rVV10 (U = 1.7 eV on Mn)", "starting_structure": "a calculated one from the Alexandria database"}, "ground_state": {"method": "r²SCAN+U+rVV10", "program": "dft", "energy_above_hull_meV_per_atom": 27, "magnetic_order": "ferrimagnetic", "kind_of_order_is_decided_in_this_method": false}, "notes_on_the_results": {"notes": ["Every transition is moved up by 0.63 eV, which makes the least direct gap 4.15 eV, as in HSE06. The band gap in HSE06 is 4.04 eV, and without phonons nothing is absorbed between the two. The calculated cell is nearly 3 copies of a smaller one, whose bands it folds together, so the least direct gap here may be an indirect gap of that smaller cell.", "The transition across r²SCAN+U+rVV10's least direct gap, at the zone-boundary point k = (0, 1, 0.5) in this cell's folded zone, is weak: its Kane energy 2|p|²/m is 0.03 eV, as a mean over polarisations. The first transition at that point whose mean Kane energy is 1 eV or more lies 0.92 eV higher.", "Some polarisation reaches 1 per μm at 4.27 eV, and at 4.65 eV all of them do, a spread of 0.38 eV. The first polarisation lies perpendicular to the ab plane and the last along a, 89° apart.", "Up to 11 eV, the mean ε₂, smoothed by 0.1 eV, has peaks of 3.1 at 5.2 eV and 4.9 at 7.5 eV.", "The remaining notes are on the crystal's structure and ground state.", "The magnetic order is undecided, since the lowest states are too close to rank with confidence."]}, "run_times": {"this_property": ["HSE06 single point with band energies (18 atoms, 12 k-points, bands at 5 k-points, spin-polarised): 64 s on 16 vCPUs (AMD EPYC).", "r²SCAN+U+rVV10 single point with independent-particle optics (18 atoms, 96 k-points, 194 bands, k·p interpolation between the k-points, spin-polarised): 2.2 min on 16 vCPUs (Intel Xeon).", "r²SCAN+U+rVV10 single point with independent-particle optics (18 atoms, 96 k-points, 1 k-point for the optics, 66 empty bands, spin-polarised): 98 s on 16 vCPUs (Intel Xeon).", "Together these used 79 vCPU-minutes."]}}